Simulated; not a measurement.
{"formula": "Ca4Ta2O9", "space_group": "P6_3/m", "property": "band gap under pressure", "method": {"name": "r²SCAN, from cells of slightly less and more volume with the shape and atoms relaxed, at 0 K", "program": "dft", "known_error": "In our tests of r²SCAN on nine mostly stiff crystals without moments, the gap's dE/d ln V was on average 1.0 eV from the measured one and its dE/dP 7 meV per GPa, though a soft crystal's error per GPa can be many times that."}, "notes": ["The slopes leave out spin–orbit coupling, which can change them.", "The remaining notes are on the crystal's structure and ground state.", "In a wide-gap oxide of Ti, V, Nb, Ta, Mo or W, the gap in r²SCAN is typically 0 to 15% below the measured edge of absorption, by our tests."], "caution": "Some of these results are doubtful; see the notes after them.", "values": {"gap_slope_with_pressure_meV_per_GPa": null, "gap_slope_with_log_volume_eV": null, "least_direct_gap_slope_with_log_volume_eV": null, "hydrostatic_bulk_modulus_GPa": null}, "structure": {"cell": {"a": 5.655, "c": 15.022}, "sites": [["Ca", "2a", 0, 0, 0.25], ["Ca", "2b", 0, 0, 0], ["Ca", "4f", "1/3", "2/3", 0.1424], ["Ta", "4f", "1/3", "2/3", 0.6499], ["O", "6h", 0.428, 0.0329, 0.25], ["O", "12i", 0.057, 0.3437, 0.598]], "relaxed_in": "r²SCAN", "starting_structure": "a calculated one from the Materials Project"}, "ground_state": {"method": "r²SCAN", "program": "dft", "energy_above_hull_meV_per_atom": 34, "band_gap_eV": 5.07, "band_gap_with_spin_orbit_eV": 5.03, "magnetic_order": "none"}, "notes_on_the_results": {"notes": ["Under pressure the structure rearranges, with atoms moving by up to 0.14 Å, so the numbers that follow may be far off, and don't count as results. With 2% less and more volume (steps of 0.02 in ln V), and the shape and atoms relaxed, the pressure changes by +2.18 and −1.90 GPa, which is a bulk modulus of 102 GPa. Each 1% of volume changes a by 0.20% and c by 0.59%. The r²SCAN gap changes by +6 meV when squeezed and by −18 meV when stretched. Those make no single slope. The squeezed side alone gives a dE/d ln V of −0.30 eV and the stretched side −0.92, and neither counts as a result. The least direct gap changes by +5 meV when squeezed and by −30 meV when stretched. Those make no single slope. The squeezed side alone gives a dE/d ln V of −0.23 eV and the stretched side −1.48, and neither counts as a result.", "The remaining notes are on the crystal's structure and ground state.", "The crystal's relaxation began in space group P-1 with 30 atoms in the primitive cell, and ended within 0.03 Å of the higher symmetry of space group P6_3/m.", "The crystal lies 34 meV per atom above another structure of this formula, one from the Materials Project in space group P2_1/c."]}, "run_times": {"this_property": ["r²SCAN relaxation in a fixed cell, 9 runs (30 atoms, 112 k-points): from 23 s (1 step) to 2.2 min (8 steps) on 16 vCPUs, summing to 10 min.", "r²SCAN single point with band energies, 3 runs (30 atoms, 24 k-points, bands at 50 k-points): 15 to 18 s each on 16 vCPUs (AMD EPYC), summing to 48 s.", "Together these used 2.9 vCPU-hours."]}}